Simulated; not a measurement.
{"formula": "ZnGaSn2", "space_group": "P4/mmm", "property": "electric field gradients and quadrupole couplings", "method": {"name": "r²SCAN", "program": "dft", "known_error": "In our tests on 74 crystals, 83 quadrupole couplings of various elements lay typically 10% from the measured ones, and within 25% four times in five, though small ones can be far off."}, "notes": ["The gradients are for atoms at rest. Vzz is the tensor's principal value of largest size. A coupling is the size of eQVzz/h, for the isotope's tabulated quadrupole moment Q (Stone, IAEA, INDC(NDS)-0833, 2021).", "Spin–orbit coupling is left out, which can move the gradients at and beside Sn. In our tests it moved some heavy elements' by next to nothing, and Bi's in Bi₂Se₃ by over half.", "The remaining notes are on the crystal's structure and ground state.", "r²SCAN puts grey tin, the reference for Sn, about 0.1 eV per atom too far below white tin, the metal (against the real difference in Mehl et al., arXiv:2010.07168). So a metal's formation energy can be about 0.1 eV too high for each Sn atom, as our fit to measured intermetallics also finds, with a wide scatter. That changes its energy above the hull only where elemental Sn is a competing phase."], "caution": "Some of these results are doubtful; see the notes after them.", "values": {"sites": {"Zn": {"Vzz_1e21_V_per_m2": -0.85, "asymmetry": 0.0, "isotope": "67Zn", "quadrupole_coupling_size_MHz": 2.51, "highest_NQR_line_MHz": 0.753}, "Ga": {"Vzz_1e21_V_per_m2": -2.47, "asymmetry": 0.0, "Vzz_axis": "along c", "isotope": "69Ga", "quadrupole_coupling_size_MHz": 10.2, "highest_NQR_line_MHz": 5.11}, "Sn": {"Vzz_1e21_V_per_m2": -2.96, "asymmetry": 0.18}}}, "structure": {"cell": {"a": 4.672, "c": 4.035}, "sites": [["Zn", "1a", 0, 0, 0], ["Ga", "1c", 0.5, 0.5, 0], ["Sn", "2e", 0, 0.5, 0.5]], "relaxed_in": "r²SCAN", "starting_structure": "a calculated one from the Alexandria database"}, "ground_state": {"method": "r²SCAN", "program": "dft", "energy_above_hull_meV_per_atom": 245, "magnetic_order": "none"}, "notes_on_the_results": {"notes": ["By Löwdin's projections, Ga's p orbital along the axis of Vzz holds 0.63 electrons, and the two across it 0.66 each on average. These counts move charge from anions to cations, so they compare only between sites with like neighbours, and to about 0.03 electron. In our tests an imbalance of under 0.2 electron followed the gradient poorly.", "At Zn and Sn, a coarser mesh of k-points may change the gradient by up to a quarter, or by 0.04 × 10²¹ V/m² where it is small."]}, "run_times": {"this_property": ["r²SCAN single point with electric field gradients (4 atoms, 10,982 k-points): 27 s on 16 vCPUs (Intel Xeon).", "r²SCAN single point with electric field gradients (4 atoms, 4,394 k-points): 17 s on 4 vCPUs (AMD EPYC).", "r²SCAN single point (4 atoms, 2,420 k-points): 15 s on 4 vCPUs (AMD EPYC).", "Together these used 9.3 vCPU-minutes."]}}